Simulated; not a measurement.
{"series": "added X (12.2 per nm², or 3 for each (1×1) cell of the unreconstructed face), on bare InP(110)", "what_changes": "the halogen X", "about": "These values are gathered from the members' own records, and the series may have further members that aren't given here. A pair of members is compared in the methods that have both. The methods disagree on it if two put it in opposite orders, each by more than any stated margin, and it's otherwise too close to tell if one is within that margin. Signs are counted likewise. A percentage is null where the mean size is within the margin. Agreement between methods doesn't show that they're right.", "quantities": [{"quantity": "the mean energy of 1/2 X₂(g) → X(surface), in eV", "methods_and_checks": ["r²SCAN+rVV10, on the lowest structures that a search on learned potentials and DFT's relaxations found. A mean or a change counts from the starting surface. RPBE, rev-vdW-DF2 and HSE06 are single points on the r²SCAN+rVV10 structures and lattice, and of those only rev-vdW-DF2 has dispersion. The cell keeps the untreated lattice, so a modified layer can be strained. Energies have no zero-point, thermal or spin–orbit terms, and none is a barrier. Against measurements, r²SCAN+rVV10 overbound atoms on metals by a mean 12% of their bonds (28% for halogens), where RPBE erred by 5%, and its shifts of levels were off by 38%. Both missed our marks. No binding energy was checked on a semiconductor."], "members": [{"member": "F", "note": "Back bonds broken in the cell: 7. Added atoms that lie beneath a neighbour: 7. Atoms other than H, N, O, S and halogens that lie over 1.2 Å from the starting places that they best match: 3 P (up to 3.7 Å; 2 lifted by over 1.5 Å, and at most 1.7). New bonds among the surface's own atoms: 1 P–P.", "r²SCAN+rVV10": -3.54, "RPBE": -3.01, "rev-vdW-DF2": -3.29, "HSE06": -3.35}, {"member": "Cl", "note": "Back bonds broken in the cell: 16. Added atoms that lie beneath a neighbour: 6. Atoms other than H, N, O, S and halogens that lie over 1.2 Å from the starting places that they best match: 4 In (up to 1.8 Å) and 6 P (up to 7.4 Å; 6 lifted by over 1.5 Å, and at most 3.8). With so many moved, another matching of the atoms could give far fewer broken and new bonds. New bonds among the surface's own atoms: 7 P–P and 1 In–P.", "r²SCAN+rVV10": -1.76, "RPBE": -1.23, "rev-vdW-DF2": -1.58, "HSE06": -1.47}, {"member": "Br", "note": "Back bonds broken in the cell: 16. Added atoms that lie beneath a neighbour: 4. Atoms other than H, N, O, S and halogens that lie over 1.2 Å from the starting places that they best match: 3 In (up to 6.2 Å; 3 lifted by over 1.5 Å, and at most 4.5) and 4 P (up to 6.9 Å; 1 lifted by over 1.5 Å, and at most 3.1). New bonds among the surface's own atoms: 7 P–P.", "r²SCAN+rVV10": -1.45, "RPBE": -1.0, "rev-vdW-DF2": -1.3, "HSE06": -1.2}, {"member": "I", "note": "Back bonds broken in the cell: 18. Added atoms that lie beneath a neighbour: 4. Atoms other than H, N, O, S and halogens that lie over 1.2 Å from the starting places that they best match: 9 In (up to 8.1 Å; 6 lifted by over 1.5 Å, and at most 7.2) and 9 P (up to 5.1 Å; 3 lifted by over 1.5 Å, and at most 4.0). With so many moved, another matching of the atoms could give far fewer broken and new bonds. New bonds among the surface's own atoms: 9 P–P and 2 In–P.", "r²SCAN+rVV10": -1.07, "RPBE": -0.59, "rev-vdW-DF2": -0.97, "HSE06": -0.8}], "agreement": {"margin": 0.03, "all methods": {"on_each_member's_sign": {"agree": 4, "disagree": 0}, "on_each_pair's_order": {"agree": 6, "disagree": 0}}, "RPBE against r²SCAN+rVV10": {"on_each_member's_sign": {"agree": 4, "disagree": 0}, "on_each_pair's_order": {"agree": 6, "disagree": 0}, "mean_difference": 0.498, "mean_absolute_difference_as_percent_of_the_mean_size": 25.4, "mean_absolute_difference_in_changes_between_members_as_percent_of_their_mean_size": 3.8}, "rev-vdW-DF2 against r²SCAN+rVV10": {"on_each_member's_sign": {"agree": 4, "disagree": 0}, "on_each_pair's_order": {"agree": 6, "disagree": 0}, "mean_difference": 0.17, "mean_absolute_difference_as_percent_of_the_mean_size": 8.7, "mean_absolute_difference_in_changes_between_members_as_percent_of_their_mean_size": 6.2}, "HSE06 against r²SCAN+rVV10": {"on_each_member's_sign": {"agree": 4, "disagree": 0}, "on_each_pair's_order": {"agree": 6, "disagree": 0}, "mean_difference": 0.25, "mean_absolute_difference_as_percent_of_the_mean_size": 12.8, "mean_absolute_difference_in_changes_between_members_as_percent_of_their_mean_size": 4.1}}}, {"quantity": "the rise of the vacuum level over the slab's inside, in eV", "methods_and_checks": ["r²SCAN+rVV10, on the lowest structures that a search on learned potentials and DFT's relaxations found. A mean or a change counts from the starting surface. RPBE, rev-vdW-DF2 and HSE06 are single points on the r²SCAN+rVV10 structures and lattice, and of those only rev-vdW-DF2 has dispersion. The cell keeps the untreated lattice, so a modified layer can be strained. Energies have no zero-point, thermal or spin–orbit terms, and none is a barrier. Against measurements, r²SCAN+rVV10 overbound atoms on metals by a mean 12% of their bonds (28% for halogens), where RPBE erred by 5%, and its shifts of levels were off by 38%. Both missed our marks. No binding energy was checked on a semiconductor. A rebuilt layer's shift of levels depends on the structure that its search ended in, which all the methods share. In 76 such layers a second search moved it by a mean 22% (0.24 eV) in r²SCAN+rVV10, and by up to 2 eV, with a change of sign. It moved 78 plain overlayers' shifts by a mean 4%, and seven of those by 0.05 to 0.5 eV."], "members": [{"member": "F", "r²SCAN+rVV10": 0.82, "RPBE": 0.85, "rev-vdW-DF2": 0.89, "HSE06": 0.87}, {"member": "Cl", "r²SCAN+rVV10": 1.54, "RPBE": 1.53, "rev-vdW-DF2": 1.48, "HSE06": 1.66}, {"member": "Br", "RPBE": 0.95, "rev-vdW-DF2": 0.91, "HSE06": 1.0}, {"member": "I", "r²SCAN+rVV10": 2.19, "RPBE": 2.08, "rev-vdW-DF2": 1.96, "HSE06": 2.39}]}, {"quantity": "the energy to take off InX₃(g), in eV", "methods_and_checks": ["r²SCAN+rVV10. Each value is one local removal from the lowest structure that a search found, with ligands from within 5 Å. What stays behind was only relaxed, so a value is an upper bound, and can jump by several eV between members with the atom that was within reach and how well its hole heals. All the methods share those structures, so their agreement doesn't make such a jump a trend in etching. None has been checked against a measurement. RPBE, rev-vdW-DF2 and HSE06 are single points on the r²SCAN+rVV10 structures and lattice, and of those only rev-vdW-DF2 has dispersion. The cell keeps the untreated lattice, so a modified layer can be strained. Energies have no zero-point, thermal or spin–orbit terms, and none is a barrier."], "members": [{"member": "F", "note": "Bonds cut: 2 In–P, 1 In–F and 2 P–F. It had 2 of its 3 ligands, and took 1 from other atoms.", "r²SCAN+rVV10": 5.41, "RPBE": 2.9, "rev-vdW-DF2": 4.23, "HSE06": 4.69}, {"member": "Cl", "note": "Bonds cut: 5 In–Cl and 1 In–P. It had 3 of its 3 ligands, but by the net change it left 1 of those behind, and took 1 from other atoms.", "r²SCAN+rVV10": 1.88, "RPBE": -0.6, "rev-vdW-DF2": 1.47, "HSE06": 0.57}, {"member": "Br", "note": "Bonds cut: 3 In–Br. It had 3 of its 3 ligands already.", "RPBE": -0.78, "rev-vdW-DF2": 0.83, "HSE06": 0.05}, {"member": "I", "note": "Bonds cut: 1 In–P and 2 In–I. It had 3 of its 3 ligands, but by the net change it left 1 of those behind, and took 1 from other atoms.", "r²SCAN+rVV10": 1.61, "RPBE": -0.06, "rev-vdW-DF2": 1.41, "HSE06": 0.67}]}, {"quantity": "the energy to take off PX₃(g), in eV", "methods_and_checks": ["r²SCAN+rVV10. Each value is one local removal from the lowest structure that a search found, with ligands from within 5 Å. What stays behind was only relaxed, so a value is an upper bound, and can jump by several eV between members with the atom that was within reach and how well its hole heals. All the methods share those structures, so their agreement doesn't make such a jump a trend in etching. None has been checked against a measurement. RPBE, rev-vdW-DF2 and HSE06 are single points on the r²SCAN+rVV10 structures and lattice, and of those only rev-vdW-DF2 has dispersion. The cell keeps the untreated lattice, so a modified layer can be strained. Energies have no zero-point, thermal or spin–orbit terms, and none is a barrier."], "members": [{"member": "F", "note": "Bonds cut: 1 P–P, 2 In–P, 2 P–F and 2 In–F. It had none of its 3 ligands, and took 3 from other atoms.", "r²SCAN+rVV10": 2.22, "RPBE": 0.11, "rev-vdW-DF2": 1.33, "HSE06": 1.16}, {"member": "Cl", "note": "Bonds cut: 2 P–P and 3 In–Cl. It had 1 of its 3 ligands, and took 2 from other atoms.", "r²SCAN+rVV10": 2.18, "RPBE": 0.35, "rev-vdW-DF2": 1.59, "HSE06": 1.39}, {"member": "Br", "note": "Bonds cut: 3 P–P, 2 In–Br and 1 P–Br. It had none of its 3 ligands, and took 3 from other atoms.", "RPBE": 0.47, "rev-vdW-DF2": 1.96, "HSE06": 1.38}, {"member": "I", "note": "Bonds cut: 2 P–P, 1 In–P and 4 In–I. It had none of its 3 ligands, and took 3 from other atoms.", "r²SCAN+rVV10": 2.62, "RPBE": 0.73, "rev-vdW-DF2": 1.83, "HSE06": 1.73}]}, {"quantity": "the energy to take off InX(g), in eV", "methods_and_checks": ["r²SCAN+rVV10. Each value is one local removal from the lowest structure that a search found, with ligands from within 5 Å. What stays behind was only relaxed, so a value is an upper bound, and can jump by several eV between members with the atom that was within reach and how well its hole heals. All the methods share those structures, so their agreement doesn't make such a jump a trend in etching. None has been checked against a measurement. RPBE, rev-vdW-DF2 and HSE06 are single points on the r²SCAN+rVV10 structures and lattice, and of those only rev-vdW-DF2 has dispersion. The cell keeps the untreated lattice, so a modified layer can be strained. Energies have no zero-point, thermal or spin–orbit terms, and none is a barrier."], "members": [{"member": "Cl", "note": "Bonds cut: 4 In–Cl and 1 In–P. It had 1 of its 1 ligand already.", "r²SCAN+rVV10": 2.54, "RPBE": 0.99, "rev-vdW-DF2": 1.91, "HSE06": 1.77}, {"member": "I", "note": "Bonds cut: 1 In–P and 2 In–I. It had 1 of its 1 ligand already.", "r²SCAN+rVV10": 2.2, "RPBE": 1.22, "rev-vdW-DF2": 1.69, "HSE06": 1.8}], "agreement": {"margin": 0.03, "all methods": {"on_each_member's_sign": {"agree": 2, "disagree": 0}, "on_each_pair's_order": {"agree": 0, "disagree": 1}}, "RPBE against r²SCAN+rVV10": {"on_each_member's_sign": {"agree": 2, "disagree": 0}, "on_each_pair's_order": {"agree": 0, "disagree": 1}, "mean_difference": -1.27, "mean_absolute_difference_as_percent_of_the_mean_size": 53.4, "mean_absolute_difference_in_changes_between_members_as_percent_of_their_mean_size": 167.6}, "rev-vdW-DF2 against r²SCAN+rVV10": {"on_each_member's_sign": {"agree": 2, "disagree": 0}, "on_each_pair's_order": {"agree": 1, "disagree": 0}, "mean_difference": -0.57, "mean_absolute_difference_as_percent_of_the_mean_size": 24.1, "mean_absolute_difference_in_changes_between_members_as_percent_of_their_mean_size": 35.3}, "HSE06 against r²SCAN+rVV10": {"on_each_member's_sign": {"agree": 2, "disagree": 0}, "on_each_pair's_order": {"agree": 0, "disagree": 0, "too_close_to_tell": 1}, "mean_difference": -0.585, "mean_absolute_difference_as_percent_of_the_mean_size": 24.7, "mean_absolute_difference_in_changes_between_members_as_percent_of_their_mean_size": 108.8}}}, {"quantity": "the energy to take off InX₂(g), in eV", "methods_and_checks": ["r²SCAN+rVV10. Each value is one local removal from the lowest structure that a search found, with ligands from within 5 Å. What stays behind was only relaxed, so a value is an upper bound, and can jump by several eV between members with the atom that was within reach and how well its hole heals. All the methods share those structures, so their agreement doesn't make such a jump a trend in etching. None has been checked against a measurement. RPBE, rev-vdW-DF2 and HSE06 are single points on the r²SCAN+rVV10 structures and lattice, and of those only rev-vdW-DF2 has dispersion. The cell keeps the untreated lattice, so a modified layer can be strained. Energies have no zero-point, thermal or spin–orbit terms, and none is a barrier."], "members": [{"member": "Br", "note": "Bonds cut: 2 In–Br. It had 2 of its 2 ligands already. For this product no atom was tried with its neighbours' ligands, which could cost less.", "RPBE": 1.91, "rev-vdW-DF2": 2.73, "HSE06": 2.48}, {"member": "I", "note": "Bonds cut: 1 In–P and 1 In–I. It had 2 of its 2 ligands already. Its own record lists a doubt.", "r²SCAN+rVV10": 2.7, "RPBE": 0.93, "rev-vdW-DF2": 2.23, "HSE06": 1.88}]}]}